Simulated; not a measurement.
{"formula": "BaAgCu2F8", "space_group": "I-4", "property": "magnetic ground state among collinear orders", "method": {"name": "r²SCAN", "program": "dft", "known_error": "On oxides and halides that come out as metals without a U in our tests, it told rightly whether a magnet has a net moment or is an antiferromagnet in 25 of 44, and gave moments to 32 of 38 that have no magnetic order. Its competing phases and elements may have used any of our builds. Put on one zero, their energies agreed within 0.13 meV per atom in nine of ten, but about one magnetic run in fifty ended in another state."}, "notes": ["The moments are spins alone, and a site's is that within a sphere whose radius is about 0.4 of its atom's shortest bond.", "A label such as Cu1 counts that element's sites, in the structure's order.", "The polarisation is averaged over about 0.1 eV.", "Without a U, r²SCAN can turn an insulating oxide or halide with moments into a metal.", "r²SCAN can give a metal moments that are too large, or that the real one lacks, and can choose the wrong order."], "caution": "Some of these results are doubtful; see the notes after them.", "structure": {"cell": {"a": 5.747, "c": 9.749}, "sites": [["Ag", "2a", 0, 0, 0], ["Ba", "2c", 0, 0.5, 0.25], ["Cu", "2b", 0, 0, 0.5], ["Cu", "2d", 0, 0.5, 0.75], ["F", "8g", 0.0613, 0.1957, 0.7601], ["F", "8g", 0.1495, 0.7097, 0.4857]], "relaxed_in": "r²SCAN", "starting_structure": "a calculated one from the Alexandria database"}, "values": {"magnetic_order": "ferromagnetic", "kind_of_order_is_decided_in_this_method": false, "net_moment_μB_per_formula_unit": 1.0, "magnetisation_T": 0.072, "site_moments_μB": {"Ag": -0.13, "Cu1": 0.64, "Cu2": 0.29, "F2": 0.03}, "spin_polarisation_at_fermi_level_percent": 100, "whole_band_gap_of_the_insulating_spin_eV": 1.08, "list_of_orders": [{"order": "parallel spins", "energy_meV_per_magnetic_atom": 0}, {"order": "spins opposed in half of the Cu1–Cu2 pairs at 3.77 Å, none of the Cu1–Cu1 pairs at 6.35 Å and all of the Cu2–Cu2 pairs at 6.35 Å", "energy_meV_per_magnetic_atom": 2.2}, {"order": "spins opposed in half of the Cu1–Cu2 pairs at 3.77 Å, all of the Cu1–Cu1 pairs at 6.35 Å and none of the Cu2–Cu2 pairs at 6.35 Å", "energy_meV_per_magnetic_atom": 2.3}, {"order": "spins opposed in all of the Cu1–Cu2 pairs at 3.77 Å, none of the Cu1–Cu1 pairs at 6.35 Å and none of the Cu2–Cu2 pairs at 6.35 Å", "energy_meV_per_magnetic_atom": 4.4}]}, "ground_state": {"method": "r²SCAN", "program": "dft", "energy_above_hull_meV_per_atom": 95}, "notes_on_the_results": {"notes": ["By their coarse meshes of k-points, the list's energies can be several meV off.", "The magnetic order is undecided, since the lowest states are too close to rank with confidence. One of them has a net moment of 0.7 μB per formula unit, and the values are for another.", "This is the lowest state found from 15 collinear starts. The list's distances and energies, per magnetic atom, are from rougher runs with fewer k-points, on the structure relaxed from parallel spins. With the full k-points, and relaxed only where that promised a gain, the best other state (spins opposed in half of the Cu1–Cu2 pairs at 3.77 Å, all of Cu1–Cu1 at 6.35 Å and all of Cu2–Cu2 at 6.35 Å) lies 1.9 meV per magnetic atom higher. The list leaves out further states, from +3.0 up. The atoms that count as magnetic here are half of the Cu.", "The Cu ions lie on a symmetry axis and, by a rough count from the net moment, may have their d level partly filled, and no run started from a Jahn–Teller distortion that alternates from ion to ion. So r²SCAN could have missed a gap that needs such a distortion, or an order of the orbitals or charges.", "It is a half-metal, with its gap in the minority spin."]}}